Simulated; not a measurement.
{"formula": "C4H2N4S4", "space_group": "C2/c", "property": "spin–orbit splittings at the band edges", "method": {"name": "r²SCAN with spin–orbit coupling", "program": "dft", "known_error": "In our tests on 11 semiconductors with no atom heavier than tellurium, r²SCAN's split-off energies were typically 5% under the measured ones (in Carrier and Wei, arXiv:cond-mat/0403409), while its gaps are usually too narrow, and its spin splittings have had only one test against measurement (Sakano et al., arXiv:1205.3005)."}, "notes": ["The bands, and so the gap, were made self-consistent with spin–orbit coupling, with no atom moved.", "The crystal has an inversion, which with time reversal keeps every level twofold, so no band's spins are split.", "Coordinates of k are in the reciprocal axes of the conventional cell.", "The remaining notes are on the crystal's structure and ground state.", "In a crystal of molecules, the gap in r²SCAN+rVV10 was typically 35 to 45% narrower than by G₀W₀ in our tests."], "values": {"r²SCAN_gap_without_the_coupling_eV": 3.45, "r²SCAN_gap_with_the_coupling_eV": 3.45, "valence_top_at": "Γ", "conduction_bottom_at": "near k = (0.45, 0.45, 0.35)", "valence_spin_splitting_meV": 0, "valence_spin_splitting_coefficient_α_eV_Å": 0, "conduction_spin_splitting_meV": 0, "conduction_spin_splitting_coefficient_α_eV_Å": 0}, "structure": {"cell": {"a": 9.534, "b": 4.785, "c": 17.586, "beta": 100.13}, "sites": [["C", "8f", 0.0366, 0.0658, 0.1517], ["C", "8f", 0.062, 0.2815, 0.9364], ["H", "8f", 0.1238, 0.4394, 0.9717], ["N", "8f", 0.0705, 0.2283, 0.5597], ["N", "8f", 0.1285, 0.0283, 0.611], ["S", "8f", 0.085, 0.3272, 0.2221], ["S", "8f", 0.1299, 0.0854, 0.8697]], "relaxed_in": "r²SCAN+rVV10", "starting_structure": "a measured one from the Crystallography Open Database"}, "ground_state": {"method": "r²SCAN+rVV10", "program": "dft", "energy_above_hull_meV_per_atom": 359, "magnetic_order": "none"}, "notes_on_the_results": {"notes": ["Without the coupling, neither edge is a threefold level that lies clear of the other bands, so no split-off energy is given.", "The remaining notes are on the crystal's structure and ground state.", "Its volume ends 6% smaller than in the measured structure from which it began. The calculation leaves out thermal and zero-point expansion."]}, "run_times": {"this_property": ["r²SCAN single point (28 atoms, 24 k-points): 8 s on 4 vCPUs (AMD EPYC).", "r²SCAN single point (28 atoms, 120 k-points): 8 s on 16 vCPUs (AMD EPYC).", "r²SCAN single point with band energies, 2 runs (28 atoms, 24 k-points): 10 s (bands at 58 k-points) and 11 s (bands at 77 k-points) on 16 vCPUs (AMD EPYC).", "r²SCAN+SOC single point with band energies (28 atoms, 24 k-points, with a search for the band edges over many further k-points): 17 s on 16 vCPUs (AMD EPYC).", "Together these used 13 vCPU-minutes."]}}